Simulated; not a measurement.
{"formula": "C10H12ClNO3S", "space_group": "P-1", "property": "orbital make-up of the electronic states", "method": {"name": "r²SCAN+rVV10, with Löwdin's projections of the states", "program": "our DFT code", "known_error": "In our tests on 61 crystals, our DFT code and VASP agreed within 0.05 eV on a centre and 1 point on a share nine times in ten, but another choice of orbitals often changes a share by 10 to 60% of itself, and typically moves a centre by 0.1 eV, or by 0.3 for an early metal's d and 0.7 for a metal's p."}, "notes": ["Our DFT code projects the states on free atoms' orbitals, made orthogonal by Löwdin's method, and our own script averages over energy, so counts and shares are approximate.", "A shell's centre is the mean energy of the middle 80% of its filled states, over all its element's atoms, and its marks are the means around their 10% and 90% points. Its count includes its share of the bonds, so a formally empty shell has one too.", "Energies are from the valence-band top, and states are counted down to −12 eV. A shell may have gaps between its marks, so its centre is a mean and needn't be a level. Weight in a distant band can pull a mark far out, and the centre too.", "The shares of the highest filled and the lowest empty state are means over any states that are degenerate with them. Those within 0.3 eV can differ, since a flatter band nearby can outweigh that state.", "The rest of the states lies in shells that aren't named, such as most elements' outer s, or in no orbital, as between the atoms.", "The remaining notes are on the crystal's structure and ground state.", "In a crystal of molecules, the gap in r²SCAN+rVV10 was typically 35 to 45% narrower than by G₀W₀ in our tests."], "caution": "Some of these results are doubtful; see the notes after them.", "values": {"filled_shells": {"C 2p": {"electrons_per_atom": 2.9, "centre_eV": -4.18, "lower_mark_eV": -8.8, "upper_mark_eV": -0.9}, "H 1s": {"electrons_per_atom": 0.7, "centre_eV": -4.97, "lower_mark_eV": -10.4, "upper_mark_eV": -2.1}, "O 2p": {"electrons_per_atom": 4.7, "centre_eV": -3.21, "lower_mark_eV": -6.6, "upper_mark_eV": -0.7}, "N 2p": {"electrons_per_atom": 4.0, "centre_eV": -5.41, "lower_mark_eV": -10.6, "upper_mark_eV": -1.0}, "S 3p": {"electrons_per_atom": 1.6, "centre_eV": -7.43, "lower_mark_eV": -10.9, "upper_mark_eV": -4.1}, "Cl 3p": {"electrons_per_atom": 5.0, "centre_eV": -2.71, "lower_mark_eV": -6.0, "upper_mark_eV": -0.7}}, "shares_within_0.3_eV_of_the_valence_band_top_percent": {"C 2p": 47, "O 2p": 34, "Cl 3p": 12, "N 2p": 3, "H 1s": 2, "the rest": 2}, "shares_within_0.3_eV_of_the_conduction_band_bottom_percent": {"C 2p": 75, "S 3p": 6, "O 2p": 6, "Cl 3p": 2, "N 2p": 1, "H 1s": 1, "the rest": 9}, "shares_of_the_highest_filled_state_percent": {"C 2p": 62, "Cl 3p": 22, "O 2p": 12, "N 2p": 2, "H 1s": 1, "the rest": 1}, "shares_of_the_lowest_empty_state_percent": {"C 2p": 74, "S 3p": 7, "O 2p": 5, "Cl 3p": 2, "N 2p": 1, "H 1s": 1, "the rest": 10}}, "structure": {"cell": {"a": 8.127, "b": 8.633, "c": 8.852, "alpha": 92.37, "beta": 103.71, "gamma": 110.18}, "sites": [["C", "2i", -0.0077, 0.0208, 0.2145], ["C", "2i", 0.0279, 0.2242, 0.4279], ["C", "2i", 0.1041, 0.1553, 0.3295], ["C", "2i", 0.1584, 0.8423, 0.5895], ["C", "2i", 0.1936, 0.0451, 0.8023], ["C", "2i", 0.2118, 0.6887, 0.2008], ["C", "2i", 0.2682, 0.9764, 0.7042], ["C", "2i", 0.2933, 0.4499, 0.1335], ["C", "2i", 0.3148, 0.6704, 0.955], ["C", "2i", 0.336, 0.6331, 0.1232], ["H", "2i", 0.0519, 0.9692, 0.1381], ["H", "2i", 0.0717, 0.6391, 0.1276], ["H", "2i", 0.217, 0.7882, 0.514], ["H", "2i", 0.1733, 0.6121, 0.886], ["H", "2i", 0.277, 0.1483, 0.8936], ["H", "2i", 0.2141, 0.6472, 0.3157], ["H", "2i", 0.2573, 0.8243, 0.216], ["H", "2i", 0.3562, 0.8046, 0.9534], ["H", "2i", 0.4133, 0.0244, 0.7167], ["H", "2i", 0.3986, 0.6264, 0.8978], ["H", "2i", 0.4446, 0.5208, 0.3673], ["H", "2i", 0.4771, 0.698, 0.1926], ["O", "2i", 0.196, 0.3367, 0.0297], ["O", "2i", 0.3686, 0.1295, 0.2281], ["O", "2i", 0.4482, 0.2704, 0.4986], ["N", "2i", 0.3749, 0.4213, 0.2813], ["S", "2i", 0.3376, 0.2351, 0.3383], ["Cl", "2i", 0.1579, 0.3933, 0.571]], "relaxed_in": "r²SCAN+rVV10", "starting_structure": "a measured one from the Crystallography Open Database"}, "ground_state": {"method": "r²SCAN+rVV10", "program": "our DFT code", "energy_above_hull_meV_per_atom": 245, "magnetic_order": "none"}, "notes_on_the_results": {"notes": ["What a shell has below the lowest energy that is counted, as in the 2s bands of N, O and F, is left out, so its count can be short. That limit may run through a band here, so the marks and centres of H 1s, N 2p and S 3p may depend on it.", "The remaining notes are on the crystal's structure and ground state.", "Its volume ends 7% smaller than in the measured structure from which it began. The calculation leaves out thermal and zero-point expansion."]}, "run_times": {"this_property": ["Our DFT code, r²SCAN+rVV10 single point with density of states (56 atoms, 36 k-points, 392-point k-mesh for the density of states): 2.0 min on 16 vCPUs (AMD EPYC)."]}}